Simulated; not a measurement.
{"formula": "PtTeS", "space_group": "C2/m", "property": "electric field gradients and quadrupole couplings", "method": {"name": "r²SCAN+rVV10", "program": "dft", "known_error": "In our tests on 74 crystals, 83 quadrupole couplings of various elements lay typically 10% from the measured ones, and within 25% four times in five, though small ones can be far off."}, "notes": ["The gradients are for atoms at rest. Vzz is the tensor's principal value of largest size. A coupling is the size of eQVzz/h, for the isotope's tabulated quadrupole moment Q (Stone, IAEA, INDC(NDS)-0833, 2021).", "Spin–orbit coupling is left out, which can move the gradients at and beside Pt and Te. In our tests it moved some heavy elements' by next to nothing, and Bi's in Bi₂Se₃ by over half."], "caution": "Some of these results are doubtful; see the notes after them.", "values": {"sites": {"Pt": {"Vzz_1e21_V_per_m2": null}, "Te": {"Vzz_1e21_V_per_m2": -6.64, "asymmetry": 0.6}, "S": {"Vzz_1e21_V_per_m2": -4.4, "asymmetry": 0.02, "Vzz_axis": "at 54° to its shortest bond (to Pt)", "isotope": "33S", "quadrupole_coupling_size_MHz": 7.38, "highest_NQR_line_MHz": 3.69}}}, "structure": {"cell": {"a": 12.067, "b": 3.815, "c": 6.567, "beta": 120.87}, "sites": [["Pt", "4i", 0.2496, 0, 0.2639], ["Te", "4i", 0.1166, 0, 0.7922], ["S", "4i", 0.3671, 0, 0.6954]], "relaxed_in": "r²SCAN+rVV10", "starting_structure": "a calculated one from the Alexandria database"}, "ground_state": {"method": "r²SCAN+rVV10", "program": "dft", "energy_above_hull_meV_per_atom": 36, "magnetic_order": "none"}, "notes_on_the_results": {"notes": ["In 10²¹ V/m², Vzz comes out as +8.79 (asymmetry 0.20) at Pt. That isn't given as a value, since it's what is left of large parts that cancel, on which our codes have disagreed.", "By Löwdin's projections, S's p orbital along the axis of Vzz holds 1.57 electrons, and the two across it 1.48 each on average. These counts move charge from anions to cations, so they compare only between sites with like neighbours, and to about 0.03 electron. In our tests an imbalance of under 0.2 electron followed the gradient poorly.", "At Te, a coarser mesh of k-points may change the gradient by up to a quarter, or by 0.04 × 10²¹ V/m² where it is small."]}, "run_times": {"this_property": ["r²SCAN+rVV10 single point with electric field gradients, 2 runs (6 atoms): 13 s (1,512 k-points) and 16 s (3,072 k-points) on 16 vCPUs (AMD EPYC).", "r²SCAN+rVV10 single point (6 atoms, 735 k-points): 12 s on 16 vCPUs (AMD EPYC).", "Together these used 11 vCPU-minutes."]}}